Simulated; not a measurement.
{"material": "amorphous Sb₃₃Ge₁₄Te₅₃", "family": "selector and phase-change alloys", "design": {"base": "Te", "second": "Sb", "second_percent": 33, "third": "Ge", "third_percent": 14, "fourth": null, "fourth_percent": 0}, "nominal_atomic_percent": {"Ge": 14.0, "Sb": 33.0, "Te": 53.0}, "method": "One cell of this glass, which learned potentials quenched from the melt and DFT then relaxed. One cell's values scatter about the glass's. The melts were cooled under a load, which was chosen to bring six trial glasses near their measured densities. So fast a quench leaves more disorder than a real glass has, and the composition may really crystallise or unmix. VASP then calculated the cells in r²SCAN+rVV10 at one k-point, without spin. A learned potential proposes how the ions follow a strain or a field, and directions in which it slides are pinned. That can leave one cell's modulus a fifth too high. The moduli are Voigt's averages, an upper bound. Neighbours are counted within 0.4 Å of the sum of their covalent radii but not across four-membered rings, and their means are over the atoms. The mean bond length averages each kind of bond's median. The formation energy is from the elements' crystals and molecules, with no correction. The electrons' responses are plain r²SCAN's. The spectrum is of independent electrons on a finer mesh, with the empty bands raised by HSE06's shift. Tauc's line is fitted where α is 100,000 to 400,000 per cm. The index is at 1550 nm, from that spectrum alone. The index leaves out the defects' absorption, below the Tauc gap or under 0.25 eV in r²SCAN. A nearly gapless cell's index can be a fifth from the others'.", "check_against_measurements": {"summary": "Against measurements on chalcogenide films and glasses, this method's mean error, and its root-mean-square error in a change, were: density 3% low and 4% (32 cases, and 1 with no value); Young's modulus 14% low and 20% (32 cases); index 7% high and 11% (18 cases); dielectric constant κ 4% high and 24% (8 cases, and 2 with no value); Tauc gap 22% low and 29% (27 cases). Over amorphous materials of all sorts, they were 1% high and 2% for 50 bond lengths, and 1% high and 13% for 53 coordination numbers. Between like materials the Tauc gap did no better than predicting no change. There were too few cases to judge dielectric constant κ. No formation energy or thermal conductivity was compared.", "properties": {"density": {"bar": "met", "least_change_taken_as_resolved": "10%"}, "Young's modulus": {"bar": "missed, with an error in a change of 20%, against a bar of 13% and 44% for predicting no change", "least_change_taken_as_resolved": "22%"}, "refractive index": {"bar": "missed, with an error in a change of 11%, against a bar of 3.5% and 22% for predicting no change", "least_change_taken_as_resolved": "13%"}, "mean bond length": {"bar": "missed, with an error in a change of 2.7% among films, against a bar of 2% and 22% for predicting no change", "least_change_taken_as_resolved": "4%"}, "mean coordination number": {"bar": "missed, with an error in a change of 13% (15% among films), against a bar of 10% and 69% for predicting no change", "least_change_taken_as_resolved": "17%"}}, "failed": {"Tauc gap, between like materials": "an error in a change of 29%, against a bar of 9% and 24% for predicting no change"}}, "atoms_in_the_cell": {"Ge": 14, "Sb": 32, "Te": 52}, "density_g_per_cm3": 5.765, "youngs_modulus_gpa": 22.762, "mean_coordination": 2.673, "mean_bond_length_angstrom": 2.843, "formation_energy_ev_per_atom": 0.016, "bulk_modulus_gpa": 19.09, "shear_modulus_gpa": 8.746, "failures": [], "structure_from_the_learned_potential": {"cubic_cell_side_angstrom": 14.8, "positions_angstrom": {"Ge": [[14.632, 5.434, 7.307], [3.672, 8.095, 13.774], [3.087, 12.409, 8.31], [2.175, 3.08, 12.069], [3.558, 4.825, 7.932], [1.322, 2.698, 0.836], [0.898, 12.665, 4.14], [9.301, 8.974, 8.302], [7.547, 1.428, 1.77], [1.94, 2.045, 5.142], [5.763, 9.211, 2.465], [11.436, 13.079, 13.074], [2.187, 9.841, 2.203], [4.072, 11.371, 1.855]], "Sb": [[8.535, 5.071, 7.152], [7.805, 5.629, 1.46], [10.55, 12.999, 6.01], [6.76, 13.502, 13.227], [4.038, 14.707, 13.639], [0.509, 5.055, 10.976], [13.977, 12.702, 9.823], [6.729, 6.726, 10.523], [0.838, 6.867, 5.296], [7.091, 9.441, 0.016], [7.966, 2.312, 4.275], [13.126, 9.904, 6.636], [5.269, 0.092, 8.486], [6.753, 3.274, 12.698], [13.56, 1.277, 6.742], [13.234, 4.021, 3.459], [7.109, 11.015, 9.099], [8.476, 12.254, 1.804], [0.205, 6.269, 13.653], [10.844, 5.951, 10.961], [5.526, 12.934, 10.623], [10.144, 7.272, 4.294], [12.508, 12.06, 2.374], [5.344, 3.691, 4.295], [12.87, 1.758, 12.793], [2.489, 8.086, 9.806], [0.517, 12.417, 14.422], [8.479, 0.927, 12.517], [11.413, 5.979, 0.363], [5.098, 12.408, 4.857], [9.281, 13.06, 9.186], [2.902, 12.651, 11.869]], "Te": [[10.766, 1.009, 6.618], [1.347, 3.451, 8.118], [10.806, 6.854, 7.276], [6.73, 7.159, 7.693], [2.405, 13.492, 1.759], [12.847, 6.916, 3.377], [8.846, 4.15, 9.774], [10.315, 13.954, 3.292], [11.638, 10.381, 8.978], [12.56, 4.011, 6.547], [13.392, 11.351, 12.269], [6.207, 13.997, 2.0], [9.874, 4.237, 3.358], [5.046, 9.078, 10.752], [1.287, 4.516, 3.733], [1.175, 10.532, 8.634], [9.16, 8.323, 10.98], [3.842, 1.522, 3.259], [1.871, 10.147, 4.761], [4.472, 10.715, 14.078], [3.394, 7.007, 6.52], [5.437, 3.206, 7.11], [5.74, 2.901, 0.53], [7.882, 0.81, 9.354], [14.414, 0.984, 4.035], [1.537, 14.409, 10.022], [14.614, 10.043, 1.029], [13.643, 3.795, 0.466], [3.964, 5.316, 10.455], [3.004, 7.478, 1.566], [6.613, 6.901, 3.672], [11.065, 10.049, 4.642], [13.045, 3.461, 10.574], [9.686, 1.07, 0.369], [11.082, 10.872, 0.301], [2.837, 4.511, 14.187], [14.049, 7.126, 9.2], [12.007, 14.776, 10.691], [6.843, 14.182, 6.177], [13.407, 12.73, 6.199], [6.345, 6.851, 13.969], [5.065, 10.556, 7.042], [9.498, 7.961, 1.329], [2.532, 13.822, 6.022], [9.855, 4.506, 13.208], [12.441, 7.625, 13.154], [7.527, 10.736, 4.01], [13.424, 14.221, 0.7], [1.284, 8.7, 12.367], [0.859, 1.062, 13.365], [4.459, 1.749, 11.473], [9.21, 11.944, 11.784]]}}, "structure_relaxed_by_dft": {"cubic_cell_side_angstrom": 14.928, "positions_angstrom": {"Ge": [[14.661, 5.436, 7.498], [3.626, 8.178, 13.852], [3.273, 12.208, 8.43], [2.346, 3.188, 11.592], [3.52, 4.754, 7.942], [1.383, 2.532, 0.449], [1.034, 12.747, 4.304], [9.342, 9.026, 8.502], [7.558, 1.535, 1.726], [2.093, 2.114, 5.259], [5.714, 9.249, 2.821], [11.575, 13.228, 13.255], [2.192, 9.909, 2.226], [4.108, 11.458, 1.945]], "Sb": [[8.671, 5.121, 7.31], [7.912, 5.732, 1.412], [10.491, 13.135, 5.983], [6.818, 13.544, 13.186], [4.15, 14.846, 13.731], [0.289, 5.241, 11.308], [14.127, 12.745, 9.878], [6.789, 6.831, 10.757], [0.723, 6.936, 5.489], [6.97, 9.511, 0.343], [8.02, 2.41, 4.221], [13.076, 9.992, 6.625], [5.383, 0.168, 8.511], [6.878, 3.24, 12.709], [13.571, 1.33, 6.932], [13.519, 4.028, 3.454], [7.225, 11.093, 9.126], [8.514, 12.615, 1.598], [0.216, 6.504, 13.913], [10.829, 5.968, 11.2], [5.507, 12.984, 10.57], [10.296, 7.242, 4.237], [12.592, 12.177, 2.382], [5.363, 3.861, 4.149], [12.849, 1.509, 12.766], [2.453, 8.057, 9.968], [0.605, 12.792, 14.691], [8.563, 0.867, 12.591], [11.582, 5.977, 0.465], [5.257, 12.585, 4.875], [9.416, 13.115, 9.188], [2.991, 12.753, 12.05]], "Te": [[10.799, 1.004, 6.535], [1.262, 3.424, 8.199], [10.845, 6.951, 7.486], [6.817, 7.171, 7.88], [2.477, 13.598, 1.943], [13.077, 6.956, 3.294], [8.945, 4.124, 9.921], [10.367, 14.137, 3.259], [11.712, 10.439, 9.061], [12.596, 4.042, 6.668], [13.583, 11.6, 12.406], [6.209, 14.248, 2.061], [10.006, 4.205, 3.31], [4.975, 9.115, 10.83], [1.426, 4.648, 3.923], [1.282, 10.404, 8.678], [9.169, 8.424, 11.219], [3.757, 1.712, 3.131], [1.989, 10.21, 4.802], [4.466, 10.787, 14.269], [3.319, 7.039, 6.688], [5.425, 3.266, 6.951], [5.853, 3.067, 0.425], [7.992, 0.769, 9.436], [14.66, 1.064, 4.299], [1.701, 14.274, 9.991], [14.769, 10.314, 1.072], [13.827, 3.771, 0.507], [4.121, 5.083, 10.446], [2.841, 7.513, 1.491], [6.847, 6.934, 3.821], [10.948, 10.084, 4.769], [12.982, 3.616, 10.831], [9.673, 0.988, 0.333], [11.148, 11.148, 0.176], [2.814, 4.435, 13.98], [14.086, 7.122, 9.473], [12.299, 0.018, 10.36], [6.968, 14.373, 6.249], [13.326, 12.802, 6.149], [6.321, 6.974, 14.227], [5.371, 10.593, 6.96], [9.667, 8.028, 1.397], [2.664, 13.843, 6.271], [9.836, 4.558, 13.48], [12.521, 7.695, 13.417], [7.642, 10.98, 3.831], [13.541, 14.41, 0.903], [1.217, 8.872, 12.509], [0.715, 1.014, 13.16], [4.664, 1.638, 11.56], [9.374, 12.105, 11.82]]}}, "run_times": ["melt and quench on a learned NEP in LAMMPS, and an anneal on PET-MAD-S 1.6, 6 runs (98 to 102 atoms): 602 to 907 s each on 4 vCPUs (Intel Xeon).", "r²SCAN+rVV10 relaxation in VASP, 5 runs (98 to 102 atoms): 674 to 1,070 s each on 16 vCPUs (AMD EPYC, Intel Xeon).", "r²SCAN response to a field in VASP, 2 runs (98 to 102 atoms): 2,096 to 3,749 s each on 16 vCPUs (AMD EPYC, Intel Xeon).", "r²SCAN+rVV10 elastic constants in VASP, 5 runs (98 to 102 atoms): 752 to 1,951 s each on 16 vCPUs (AMD EPYC, Intel Xeon).", "HSE06 levels in VASP, 3 runs (98 to 102 atoms): 157 to 206 s each on 16 vCPUs (Intel Xeon).", "r²SCAN optical spectrum in VASP, 3 runs (98 to 102 atoms): 474 to 526 s each on 16 vCPUs (Intel Xeon).", "r²SCAN response to a field in VASP, with no result: 54 s on 16 vCPUs (Intel Xeon).", "r²SCAN+rVV10 force constants in VASP (102 atoms): 922 s on 16 vCPUs (AMD EPYC)."]}